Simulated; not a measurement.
{"formula": "La3Ir3Ga2", "space_group": "Cmcm", "property": "optical response and colour of a metal", "method": {"name": "r²SCAN", "program": "dft", "known_error": "In our tests on 21 metals, its reflectance near 633 nm missed the measured one by 4 percentage points in the median, but by 19 to 28 in copper, TiN and AuAl₂, and in an earlier test by 38 in VN."}, "notes": ["The spectrum is that of independent particles, without local fields or spin–orbit coupling. The free electrons' damping isn't calculated, but taken as 0.1 eV. The transitions between bands are smeared by 0.1 eV, and their lifetimes, which would smooth peaks and dips, are left out.", "A reflectance is a flat surface's at normal incidence, and the colour is that of its mirror reflection in daylight. They and ε are means over polarisations. The film is free-standing and has that mean ε, and the sunlight is AM1.5G. The sphere is far smaller than the wavelength, and a value for a range is a mean over photon energy.", "r²SCAN misplaces the f levels of La, so the transitions from or to them are unreliable.", "The lowest plasmon is taken as the first energy at which ε₁ rises through zero with an ε₂ under 2, or under 5 if that zero is sharp. The strongest peak of energy loss can lie far higher. Over 8 eV ε₁ often grazes zero, so the plasmon can be many eV wide, and another zero could have counted. Its energy hasn't been tested against measurement."], "structure": {"cell": {"a": 4.143, "b": 12.019, "c": 14.318}, "sites": [["La", "4c", 0, 0.15, 0.25], ["La", "8f", 0, 0.4208, 0.112], ["Ir", "4c", 0, 0.8159, 0.25], ["Ir", "8f", 0, 0.1061, 0.0396], ["Ga", "8f", 0, 0.2791, 0.5802]], "relaxed_in": "r²SCAN", "starting_structure": "a calculated one from the Alexandria database"}, "values": {"unscreened_plasma_energy_of_free_electrons_eV": 2.79, "least_unscreened_plasma_energy_over_polarisations_eV": 1.74, "polarisation_of_plasmon_and_onset": "along a", "lowest_plasmon_eV": 13.6, "interband_onset_eV": null, "reflectance_percent": {"450 nm": 51, "550 nm": 52, "633 nm": 51, "650 nm": 51}, "permittivity_at_633_nm": {"ε1": 2.1, "ε2": 19}, "interband_ε2": {"0.5 eV": 89, "0.75 eV": 57, "1 eV": 47, "1.25 eV": 30, "1.5 eV": 21, "2 eV": 19, "3 eV": 15, "5 eV": 7.9}, "colour_CIELAB": {"L*": 77, "a*": -2, "b*": 1, "C*": 2}, "sunlight_absorbed_by_an_opaque_piece_percent": 42, "daylight_through_a_10_nm_film_percent": 23, "width_of_hyperbolic_range_eV": 0.0, "absorption_of_a_small_sphere_in_water_um2_per_um3": {"400 to 700 nm": 14, "700 to 1350 nm": 5.5}, "mean_interband_ε2_from_800_to_2500_nm": 45}, "ground_state": {"method": "r²SCAN", "program": "dft", "energy_above_hull_meV_per_atom": 56, "magnetic_order": "none"}, "notes_on_the_results": {"notes": ["The free electrons' plasma energy is 2.79 eV (3.6 along a, 1.7 along b and 2.7 along c). The plasmon is given for light polarised along a, where the crystal conducts best. That polarisation's ε₁ first rises through zero at 1.96 eV, but with an ε₂ of 17 that is too damped to count as a plasmon. The lowest zero that is sharp, or has little loss, is the plasmon at 13.60 eV.", "For light polarised along a, the ε₂ of the transitions between bands is already over 1 at 0.3 eV, the lowest energy that is looked at, so no onset is given. A clear window, in which it stays under 1 just above the plasmon, is looked for only where the plasmon lies under 5 eV.", "At 633 nm, depending on the polarisation, it reflects 51% along a, 49% along b and 53% along c, a contrast of 5 points by the unrounded values.", "The absorption of a small sphere of it in water has no strong, clear peak between 0.5 and 5 eV, but rises to 67 μm² per μm³ by 5 eV. The sphere's plasmon needs ε₁ near −3.5 and a small ε₂.", "From 1.52 eV to 1.95 eV, ε₁ is negative for one polarisation and positive for another, and that is the widest of several such stretches. But to count as hyperbolic it has to be larger in size than ε₂ in both, and no such range is 0.05 eV wide. Within that stretch it comes nearest at 1.76 eV, where ε is −4.4 + 17i along a, 4.3 + 17i along b and 1.7 + 23i along c."]}, "run_times": {"this_property": ["r²SCAN single point with independent-particle optics (16 atoms, 225 k-points, 316 bands, k·p interpolation between the k-points): 2.9 min on 16 vCPUs (Intel Xeon)."]}}